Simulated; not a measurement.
{"formula": "C7H9NO", "space_group": "P2_1/c", "property": "relaxed structure and formation energy", "method": {"name": "r²SCAN+rVV10", "program": "dft", "known_error": "On molecular and organic crystals with hydrogen in our tests, none with a Hubbard U, it put 14 formation energies 0.1 eV per atom below their measured enthalpies, and made volumes 5% too small, on average. Its competing phases and elements may have used any of our builds. Put on one zero, their energies agreed within 0.13 meV per atom in nine of ten, but about one magnetic run in fifty ended in another state."}, "notes": ["The hull is built from a list of measured and predicted phases of these elements, in the same method. Most of those were relaxed by a learned potential and then loosely by DFT, which in a few left the potential's cell as it was.", "The formation energy leaves out zero-point energy, which matters with so much hydrogen, and in our tests those of compounds rich in N–H bonds lay 0.06 to 0.19 eV per atom below their measured enthalpies.", "The cohesive energy is relative to free atoms, and not to free molecules.", "An organic compound can lie far above the hull and still keep, since its bonds change only over high barriers.", "The groups are judged by their atoms' distances, and leave out bonds to metals.", "A label such as C1 counts that element's sites, in the structure's order.", "The formation energy is relative to graphite, H₂ molecules, O₂ molecules and N₂ molecules.", "Our list of phases has no other structure of this formula, so none was compared.", "In a crystal of molecules, the gap in r²SCAN+rVV10 was typically 35 to 45% narrower than by G₀W₀ in our tests."], "structure": {"cell": {"a": 4.403, "b": 10.318, "c": 14.142, "beta": 92.68}, "sites": [["C", "4e", 0.0289, 0.1745, 0.4419], ["C", "4e", 0.0738, 0.6173, 0.2299], ["C", "4e", 0.1271, 0.697, 0.1531], ["C", "4e", 0.2172, 0.6385, 0.3186], ["C", "4e", 0.329, 0.6991, 0.6666], ["C", "4e", 0.4184, 0.742, 0.3304], ["C", "4e", 0.4726, 0.6768, 0.7548], ["H", "4e", -0.0334, 0.5071, 0.3906], ["H", "4e", 0.0872, 0.0379, 0.2793], ["H", "4e", 0.1348, 0.6565, 0.0037], ["H", "4e", 0.1619, 0.2593, 0.4647], ["H", "4e", 0.183, 0.0918, 0.4398], ["H", "4e", 0.2085, 0.5945, 0.4587], ["H", "4e", 0.3713, 0.096, 0.7356], ["H", "4e", 0.4454, 0.0596, 0.8971], ["H", "4e", 0.4657, 0.2412, 0.6013], ["O", "4e", 0.3736, 0.6198, 0.5909], ["N", "4e", 0.1731, 0.5517, 0.3942]], "relaxed_in": "r²SCAN+rVV10", "before_relaxation": {"source": "a measured one from the Crystallography Open Database", "space_group": "P2_1/c", "cell": {"a": 4.489, "b": 10.476, "c": 14.33, "beta": 93.17}, "sites": [["C", "4e", 0.0303, 0.1739, 0.4385], ["C", "4e", 0.0801, 0.6187, 0.2314], ["C", "4e", 0.1262, 0.698, 0.1555], ["C", "4e", 0.2243, 0.6401, 0.3188], ["C", "4e", 0.3208, 0.6985, 0.6689], ["C", "4e", 0.4173, 0.7431, 0.3303], ["C", "4e", 0.4638, 0.6759, 0.7557], ["H", "4e", 0.008, 0.5127, 0.3888], ["H", "4e", 0.061, 0.0479, 0.277], ["H", "4e", 0.112, 0.6578, 0.0133], ["H", "4e", 0.155, 0.2466, 0.4586], ["H", "4e", 0.164, 0.0988, 0.4356], ["H", "4e", 0.215, 0.5929, 0.4491], ["H", "4e", 0.4, 0.1032, 0.7365], ["H", "4e", 0.478, 0.0618, 0.8973], ["H", "4e", 0.478, 0.241, 0.607], ["O", "4e", 0.3587, 0.6192, 0.5935], ["N", "4e", 0.1882, 0.5527, 0.3936]]}}, "values": {"formation_energy_eV_per_atom": -0.205, "energy_above_hull_meV_per_atom": 129, "cohesive_energy_eV_per_atom": 4.8, "band_gap_eV": 3.25, "gap_is_direct": true, "least_direct_gap_eV": 3.25, "density_g_per_cm3": 1.27, "volume_Å3_per_atom": 8.91, "magnetic_order": "none", "covalent_groups_of_non_metals_per_formula_unit": {"C7H9NO": 1}, "dimensions_of_bonding": 0, "is_polar": false, "nearest_neighbours_Å": {"H–N": 1.02, "H–O": 1.02, "C–H": 1.08, "C–O": 1.37, "C–C": 1.39}, "neighbours": {"C1": "3 H at 1.09 Å and 1 C at 1.50 Å", "C2, C6 and C7": "1 H at 1.08 to 1.09 Å and 2 C at 1.39 Å (C–C–C 120 to 122°)", "C3": "3 C (1 at 1.39, 1 at 1.40 and 1 at 1.50 Å)", "C4": "2 C at 1.39 Å and 1 N at 1.42 Å", "C5": "1 O at 1.37 Å and 2 C at 1.39 and 1.40 Å", "H1": "1 N at 1.02 Å, facing 1 O at 2.02 Å (N–H···O 163°)", "H2, H3, H4, H5, H7 and H9": "1 C at 1.08 to 1.09 Å", "H6": "1 N at 1.02 Å, facing 1 O at 1.99 Å (N–H···O 159°)", "H8": "1 O at 1.02 Å, facing 1 N at 1.66 Å (O–H···N 170°)", "O": "1 H at 1.02 Å and 1 C at 1.37 Å", "N": "2 H at 1.02 Å (110° apart) and 1 C at 1.42 Å"}, "lowest_mixture_of_other_formulas": [{"formula": "NH3·H2O", "space_group": "Pbca", "share_of_atoms": 0.389, "formation_energy_eV_per_atom": -0.675}, {"formula": "C", "share_of_atoms": 0.333}, {"formula": "CH4", "space_group": "I-43m", "share_of_atoms": 0.278, "formation_energy_eV_per_atom": -0.258, "structure_is_from": "the Materials Project"}], "energy_above_that_mixture_meV_per_atom": 129}, "measured": ["Measured at 120 K: a = 4.489 Å, b = 10.476 Å, c = 14.330 Å and β = 93.17° (Journal of the American Chemical Society, 2005; COD 4111840). The relaxed volume is 4.6% smaller. In the measured cell, the relaxed fractional coordinates put every atom but H within 0.08 Å of its measured place, and every H within 0.20 Å. A measured place of H is often rough, above all where it was found with X-rays, which hardly see H and put it too near the atom that it is bonded to."], "notes_on_the_results": {"notes": ["DFT reaches this structure both by itself and after a learned potential has taken the relaxation's first steps. No distortion of lower symmetry was looked for, except any that an order of spins or orbitals brings, so the crystal may be unstable against one.", "The strongest bonds, judged by their lengths, form separate C₇H₉ON groups, and the shortest contact between those is H–N at 1.66 Å. Between atoms other than H it is O–N at 2.67 Å.", "No moments survive from a start with parallel spins.", "The band gap is direct, at Γ."]}, "run_times": {"relaxation_and_ground_state": ["The learned potential PET-MAD, first guess at the structure, which DFT may not use (72 atoms): 59 s on 4 vCPUs (AMD EPYC).", "r²SCAN+rVV10 single point, 2 runs (72 atoms, 16 k-points, spin-polarised): 14 to 23 s each on 16 vCPUs (Intel Xeon).", "r²SCAN+rVV10 relaxation, 5 runs (72 atoms): from 6 s (16 k-points, 2 steps) to 45 s (16 k-points, 16 steps) on 16 vCPUs, summing to 2.5 min.", "r²SCAN+rVV10 single point with band energies, 2 runs (72 atoms, 16 k-points): 5 s (bands at 5 k-points) and 23 s (bands at 54 k-points) on 16 vCPUs.", "Together these used 61 vCPU-minutes."]}}